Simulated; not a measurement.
{"series": "Gases splitting across Si–O in amorphous Zn₂SiO₄", "what_changes": "the gas", "about": "These values are gathered from the members' own records, and the series may have further members that aren't given here. A pair of members is compared in the methods that have both. The methods disagree on it if two put it in opposite orders, each by more than any stated margin, and it's otherwise too close to tell if one is within that margin. Signs are counted likewise. A percentage is null where the mean size is within the margin. Agreement between methods doesn't show that they're right.", "quantities": [{"quantity": "the lowest top over the free gas, in eV", "methods_and_checks": ["Plane-wave PAW DFT in VASP 6.6.1, at Γ, in periodic amorphous cells with no surface, which a learned potential quenched or annealed and DFT relaxed. The learned potential PET-MAD searched the bonds, and r²SCAN+rVV10 repeated a few. The other methods are single points at its structures. A molecule H–Y splits across a bond M–X, to give M–Y and X–H. It reacts, with no second one to help it, and energies have no zero-point term. A top is a path's highest saddle, and its barrier counts from the lowest minimum found before it, inside the film. A lowest value is among the few bonds that DFT repeated, and a typical one is a mean over about three near the potential's median. Energies over the free gas include the strain of making room in a cell of fixed volume, which a surface would spare, and which can outweigh the bonds' own energies in a dense film or for a large molecule. At a metal, Y usually ends among several cations, of which M is only one and needn't be the nearest, so a film's different bonds can give much the same products. In a silicate X may have no second Si, so that the reaction there cuts no bridge between two Si. These reactions missed our thin check against measurements: the lowest energies of reaction were about 1.1 eV (530%) too low, the measured ones lay between our lowest and typical ones, and one of three orders was wrong. In small molecules all four functionals put such tops about 0.2 eV (15%) under CCSD(T)'s, so their agreement doesn't bound the error. A typical value is also unsure by about 0.2 eV (11 to 27%), from the choice of bonds. In films with a metal, a harder search moved values by up to 0.4 eV (about half their size), and a large molecule's typical ones by far more."], "members": [{"member": "H₂", "note": "The path's stretches weren't all joined by saddles' own descents, so it may have a further hump.", "r²SCAN+rVV10": 1.16, "r²SCAN": 1.31, "rev-vdW-DF2": 1.07, "PBE0-D3(BJ)": 1.14}, {"member": "NH₃", "note": "With the gas taken from the path's start, the film relaxes to a form 0.23 eV over its first, so energies over the bare film may be too high by as much, and the barrier off by as much.", "r²SCAN+rVV10": 0.23, "r²SCAN": 0.57, "rev-vdW-DF2": 0.46, "PBE0-D3(BJ)": 0.23}, {"member": "H₂O", "note": "Of the 6 bonds studied, the molecule splits at another bond first at 1.", "r²SCAN+rVV10": -0.32, "r²SCAN": -0.04, "rev-vdW-DF2": -0.02, "PBE0-D3(BJ)": -0.22}, {"member": "CH₃OH", "note": "A rearrangement of the film's own is taken out of it. M and X stay bonded. The path's own end is only 0.10 eV under its top, so the way on to the products' lowest form may pass higher.", "r²SCAN+rVV10": -0.09, "r²SCAN": 0.43, "rev-vdW-DF2": 0.34, "PBE0-D3(BJ)": 0.11}, {"member": "HF", "note": "Of the 6 bonds studied, the molecule splits at another bond first at 3. By the potential, the molecule splits at another bond first at 4 of 24 random bonds, so it may have easier ways to react. The path's stretches weren't all joined by saddles' own descents, so it may have a further hump.", "r²SCAN+rVV10": -0.63, "r²SCAN": -0.42, "rev-vdW-DF2": -0.45, "PBE0-D3(BJ)": -0.45}, {"member": "HCl", "note": "Of the 7 bonds studied, the molecule splits at another bond first at 5 and falls apart with no barrier once it's put there at 2. The lowest start with no barrier lies about 3.3 eV over the free gas, in r²SCAN+rVV10."}], "agreement": {"margin": 0.1, "all methods": {"on_each_member's_sign": {"agree": 3, "disagree": 0, "too_close_to_tell": 2}, "on_each_pair's_order": {"agree": 10, "disagree": 0}}, "r²SCAN against r²SCAN+rVV10": {"on_each_member's_sign": {"agree": 3, "disagree": 0, "too_close_to_tell": 2}, "on_each_pair's_order": {"agree": 10, "disagree": 0}, "mean_difference": 0.3, "mean_absolute_difference_as_percent_of_the_mean_size": 61.7, "mean_absolute_difference_in_changes_between_members_as_percent_of_their_mean_size": 21.1}, "rev-vdW-DF2 against r²SCAN+rVV10": {"on_each_member's_sign": {"agree": 3, "disagree": 0, "too_close_to_tell": 2}, "on_each_pair's_order": {"agree": 10, "disagree": 0}, "mean_difference": 0.21, "mean_absolute_difference_as_percent_of_the_mean_size": 50.6, "mean_absolute_difference_in_changes_between_members_as_percent_of_their_mean_size": 28.1}, "PBE0-D3(BJ) against r²SCAN+rVV10": {"on_each_member's_sign": {"agree": 4, "disagree": 0, "too_close_to_tell": 1}, "on_each_pair's_order": {"agree": 10, "disagree": 0}, "mean_difference": 0.092, "mean_absolute_difference_as_percent_of_the_mean_size": 20.6, "mean_absolute_difference_in_changes_between_members_as_percent_of_their_mean_size": 15.0}}}, {"quantity": "the barrier at the bond with the lowest top, in eV", "methods_and_checks": ["Plane-wave PAW DFT in VASP 6.6.1, at Γ, in periodic amorphous cells with no surface, which a learned potential quenched or annealed and DFT relaxed. The learned potential PET-MAD searched the bonds, and r²SCAN+rVV10 repeated a few. The other methods are single points at its structures. A molecule H–Y splits across a bond M–X, to give M–Y and X–H. It reacts, with no second one to help it, and energies have no zero-point term. A top is a path's highest saddle, and its barrier counts from the lowest minimum found before it, inside the film. A lowest value is among the few bonds that DFT repeated, and a typical one is a mean over about three near the potential's median. Energies over the free gas include the strain of making room in a cell of fixed volume, which a surface would spare, and which can outweigh the bonds' own energies in a dense film or for a large molecule. At a metal, Y usually ends among several cations, of which M is only one and needn't be the nearest, so a film's different bonds can give much the same products. In a silicate X may have no second Si, so that the reaction there cuts no bridge between two Si. These reactions missed our thin check against measurements: the lowest energies of reaction were about 1.1 eV (530%) too low, the measured ones lay between our lowest and typical ones, and one of three orders was wrong. In small molecules all four functionals put such tops about 0.2 eV (15%) under CCSD(T)'s, so their agreement doesn't bound the error. A typical value is also unsure by about 0.2 eV (11 to 27%), from the choice of bonds. In films with a metal, a harder search moved values by up to 0.4 eV (about half their size), and a large molecule's typical ones by far more."], "members": [{"member": "H₂", "note": "The path's stretches weren't all joined by saddles' own descents, so it may have a further hump.", "r²SCAN+rVV10": 1.19, "r²SCAN": 1.23, "rev-vdW-DF2": 0.95, "PBE0-D3(BJ)": 1.23}, {"member": "NH₃", "note": "With the gas taken from the path's start, the film relaxes to a form 0.23 eV over its first, so energies over the bare film may be too high by as much, and the barrier off by as much.", "r²SCAN+rVV10": 1.11, "r²SCAN": 1.11, "rev-vdW-DF2": 1.06, "PBE0-D3(BJ)": 1.08}, {"member": "H₂O", "note": "Of the 6 bonds studied, the molecule splits at another bond first at 1.", "r²SCAN+rVV10": 0.78, "r²SCAN": 0.79, "rev-vdW-DF2": 0.73, "PBE0-D3(BJ)": 0.83}, {"member": "CH₃OH", "note": "A rearrangement of the film's own is taken out of it. M and X stay bonded. The path's own end is only 0.10 eV under its top, so the way on to the products' lowest form may pass higher.", "r²SCAN+rVV10": 1.06, "r²SCAN": 1.07, "rev-vdW-DF2": 1.15, "PBE0-D3(BJ)": 1.08}, {"member": "HF", "note": "Of the 6 bonds studied, the molecule splits at another bond first at 3. By the potential, the molecule splits at another bond first at 4 of 24 random bonds, so it may have easier ways to react. It counts from a minimum at which the reaction has already begun. The path's stretches weren't all joined by saddles' own descents, so it may have a further hump.", "r²SCAN+rVV10": 0.63, "r²SCAN": 0.64, "rev-vdW-DF2": 0.44, "PBE0-D3(BJ)": 0.68}, {"member": "HCl", "note": "Of the 7 bonds studied, the molecule splits at another bond first at 5 and falls apart with no barrier once it's put there at 2."}], "agreement": {"margin": 0.1, "all methods": {"on_each_member's_sign": {"agree": 5, "disagree": 0}, "on_each_pair's_order": {"agree": 7, "disagree": 2, "too_close_to_tell": 1}}, "r²SCAN against r²SCAN+rVV10": {"on_each_member's_sign": {"agree": 5, "disagree": 0}, "on_each_pair's_order": {"agree": 8, "disagree": 0, "too_close_to_tell": 2}, "mean_difference": 0.014, "mean_absolute_difference_as_percent_of_the_mean_size": 1.5, "mean_absolute_difference_in_changes_between_members_as_percent_of_their_mean_size": 5.5}, "rev-vdW-DF2 against r²SCAN+rVV10": {"on_each_member's_sign": {"agree": 5, "disagree": 0}, "on_each_pair's_order": {"agree": 7, "disagree": 1, "too_close_to_tell": 2}, "mean_difference": -0.088, "mean_absolute_difference_as_percent_of_the_mean_size": 13.0, "mean_absolute_difference_in_changes_between_members_as_percent_of_their_mean_size": 55.2}, "PBE0-D3(BJ) against r²SCAN+rVV10": {"on_each_member's_sign": {"agree": 5, "disagree": 0}, "on_each_pair's_order": {"agree": 8, "disagree": 0, "too_close_to_tell": 2}, "mean_difference": 0.026, "mean_absolute_difference_as_percent_of_the_mean_size": 4.0, "mean_absolute_difference_in_changes_between_members_as_percent_of_their_mean_size": 13.1}}}, {"quantity": "the lowest energy of reaction, in eV", "methods_and_checks": ["Plane-wave PAW DFT in VASP 6.6.1, at Γ, in periodic amorphous cells with no surface, which a learned potential quenched or annealed and DFT relaxed. The learned potential PET-MAD searched the bonds, and r²SCAN+rVV10 repeated a few. The other methods are single points at its structures. A molecule H–Y splits across a bond M–X, to give M–Y and X–H. It reacts, with no second one to help it, and energies have no zero-point term. A top is a path's highest saddle, and its barrier counts from the lowest minimum found before it, inside the film. A lowest value is among the few bonds that DFT repeated, and a typical one is a mean over about three near the potential's median. Energies over the free gas include the strain of making room in a cell of fixed volume, which a surface would spare, and which can outweigh the bonds' own energies in a dense film or for a large molecule. At a metal, Y usually ends among several cations, of which M is only one and needn't be the nearest, so a film's different bonds can give much the same products. In a silicate X may have no second Si, so that the reaction there cuts no bridge between two Si. These reactions missed our thin check against measurements: the lowest energies of reaction were about 1.1 eV (530%) too low, the measured ones lay between our lowest and typical ones, and one of three orders was wrong. In small molecules all four functionals put such tops about 0.2 eV (15%) under CCSD(T)'s, so their agreement doesn't bound the error. A typical value is also unsure by about 0.2 eV (11 to 27%), from the choice of bonds. In films with a metal, a harder search moved values by up to 0.4 eV (about half their size), and a large molecule's typical ones by far more."], "members": [{"member": "H₂", "note": "H₂ might instead reduce the cations, with both H on O, which wasn't searched, and may end far lower.", "r²SCAN+rVV10": 0.22, "r²SCAN": 0.34, "rev-vdW-DF2": 0.28, "PBE0-D3(BJ)": 0.16}, {"member": "NH₃", "r²SCAN+rVV10": -0.41, "r²SCAN": -0.07, "rev-vdW-DF2": -0.4, "PBE0-D3(BJ)": -0.32}, {"member": "H₂O", "note": "A rearrangement of the film's own is taken out of it.", "r²SCAN+rVV10": -1.89, "r²SCAN": -1.64, "rev-vdW-DF2": -1.68, "PBE0-D3(BJ)": -1.76}, {"member": "CH₃OH", "note": "A rearrangement of the film's own is taken out of it.", "r²SCAN+rVV10": -0.69, "r²SCAN": -0.15, "rev-vdW-DF2": -0.35, "PBE0-D3(BJ)": -0.41}, {"member": "HF", "r²SCAN+rVV10": -1.14, "r²SCAN": -0.95, "rev-vdW-DF2": -0.88, "PBE0-D3(BJ)": -0.97}, {"member": "HCl", "r²SCAN+rVV10": -0.48, "r²SCAN": -0.09, "rev-vdW-DF2": -0.28, "PBE0-D3(BJ)": -0.37}], "agreement": {"margin": 0.1, "all methods": {"on_each_member's_sign": {"agree": 4, "disagree": 0, "too_close_to_tell": 2}, "on_each_pair's_order": {"agree": 12, "disagree": 0, "too_close_to_tell": 3}}, "r²SCAN against r²SCAN+rVV10": {"on_each_member's_sign": {"agree": 4, "disagree": 0, "too_close_to_tell": 2}, "on_each_pair's_order": {"agree": 12, "disagree": 0, "too_close_to_tell": 3}, "mean_difference": 0.305, "mean_absolute_difference_as_percent_of_the_mean_size": 37.9, "mean_absolute_difference_in_changes_between_members_as_percent_of_their_mean_size": 21.5}, "rev-vdW-DF2 against r²SCAN+rVV10": {"on_each_member's_sign": {"agree": 6, "disagree": 0}, "on_each_pair's_order": {"agree": 12, "disagree": 0, "too_close_to_tell": 3}, "mean_difference": 0.18, "mean_absolute_difference_as_percent_of_the_mean_size": 22.4, "mean_absolute_difference_in_changes_between_members_as_percent_of_their_mean_size": 17.5}, "PBE0-D3(BJ) against r²SCAN+rVV10": {"on_each_member's_sign": {"agree": 6, "disagree": 0}, "on_each_pair's_order": {"agree": 12, "disagree": 0, "too_close_to_tell": 3}, "mean_difference": 0.12, "mean_absolute_difference_as_percent_of_the_mean_size": 17.4, "mean_absolute_difference_in_changes_between_members_as_percent_of_their_mean_size": 15.1}}}, {"quantity": "a typical top over the free gas, in eV", "methods_and_checks": ["Plane-wave PAW DFT in VASP 6.6.1, at Γ, in periodic amorphous cells with no surface, which a learned potential quenched or annealed and DFT relaxed. The learned potential PET-MAD searched the bonds, and r²SCAN+rVV10 repeated a few. The other methods are single points at its structures. A molecule H–Y splits across a bond M–X, to give M–Y and X–H. It reacts, with no second one to help it, and energies have no zero-point term. A top is a path's highest saddle, and its barrier counts from the lowest minimum found before it, inside the film. A lowest value is among the few bonds that DFT repeated, and a typical one is a mean over about three near the potential's median. Energies over the free gas include the strain of making room in a cell of fixed volume, which a surface would spare, and which can outweigh the bonds' own energies in a dense film or for a large molecule. At a metal, Y usually ends among several cations, of which M is only one and needn't be the nearest, so a film's different bonds can give much the same products. In a silicate X may have no second Si, so that the reaction there cuts no bridge between two Si. These reactions missed our thin check against measurements: the lowest energies of reaction were about 1.1 eV (530%) too low, the measured ones lay between our lowest and typical ones, and one of three orders was wrong. In small molecules all four functionals put such tops about 0.2 eV (15%) under CCSD(T)'s, so their agreement doesn't bound the error. A typical value is also unsure by about 0.2 eV (11 to 27%), from the choice of bonds. In films with a metal, a harder search moved values by up to 0.4 eV (about half their size), and a large molecule's typical ones by far more."], "members": [{"member": "H₂", "note": "It's over 3 bonds. The potential found a path of this reaction's own at only 12 of 24 random bonds. M and X stay bonded at 2 of them. A doubt at one of them: The path's stretches weren't all joined by saddles' own descents, so it may have a further hump. The path's own end is only 0.20 eV under its top, so the way on to the products' lowest form may pass higher.", "r²SCAN+rVV10": 1.99, "r²SCAN": 2.12, "rev-vdW-DF2": 1.95, "PBE0-D3(BJ)": 1.95}, {"member": "NH₃", "note": "It's over 3 bonds. M and X stay bonded at 2 of them. A doubt at one of them: The path's stretches weren't all joined by saddles' own descents, so it may have a further hump.", "r²SCAN+rVV10": 1.96, "r²SCAN": 2.29, "rev-vdW-DF2": 2.05, "PBE0-D3(BJ)": 2.0}, {"member": "H₂O", "note": "It's over 3 bonds. M and X stay bonded at 1 of them. A doubt at one of them: With the gas taken from the path's start, the film relaxes to a form 0.16 eV over its first, so energies over the bare film may be too high by as much, and the barrier off by as much.", "r²SCAN+rVV10": 1.19, "r²SCAN": 1.47, "rev-vdW-DF2": 1.36, "PBE0-D3(BJ)": 1.32}, {"member": "CH₃OH", "note": "It's over 3 bonds. M and X stay bonded at 1 of them. A doubt at one of them: With the gas taken from the path's start, the film relaxes to a form 0.17 eV over its first, so energies over the bare film may be too high by as much, and the barrier off by as much. The path's stretches weren't all joined by saddles' own descents, so it may have a further hump. A doubt at one of them: With the gas taken from the path's start, the film relaxes to a form 0.10 eV over its first, so energies over the bare film may be too high by as much, and the barrier off by as much.", "r²SCAN+rVV10": 2.75, "r²SCAN": 3.3, "rev-vdW-DF2": 3.13, "PBE0-D3(BJ)": 2.89}, {"member": "HF", "note": "Of the 3 typical bonds studied, the molecule splits at another bond first at 2."}, {"member": "HCl", "note": "Of the 3 typical bonds studied, the molecule splits at another bond first at 1 and falls apart with no barrier once it's put there at 2."}], "agreement": {"margin": 0.1, "all methods": {"on_each_member's_sign": {"agree": 4, "disagree": 0}, "on_each_pair's_order": {"agree": 5, "disagree": 0, "too_close_to_tell": 1}}, "r²SCAN against r²SCAN+rVV10": {"on_each_member's_sign": {"agree": 4, "disagree": 0}, "on_each_pair's_order": {"agree": 5, "disagree": 0, "too_close_to_tell": 1}, "mean_difference": 0.323, "mean_absolute_difference_as_percent_of_the_mean_size": 16.3, "mean_absolute_difference_in_changes_between_members_as_percent_of_their_mean_size": 27.8}, "rev-vdW-DF2 against r²SCAN+rVV10": {"on_each_member's_sign": {"agree": 4, "disagree": 0}, "on_each_pair's_order": {"agree": 5, "disagree": 0, "too_close_to_tell": 1}, "mean_difference": 0.15, "mean_absolute_difference_as_percent_of_the_mean_size": 8.6, "mean_absolute_difference_in_changes_between_members_as_percent_of_their_mean_size": 28.5}, "PBE0-D3(BJ) against r²SCAN+rVV10": {"on_each_member's_sign": {"agree": 4, "disagree": 0}, "on_each_pair's_order": {"agree": 5, "disagree": 0, "too_close_to_tell": 1}, "mean_difference": 0.0675, "mean_absolute_difference_as_percent_of_the_mean_size": 4.4, "mean_absolute_difference_in_changes_between_members_as_percent_of_their_mean_size": 13.4}}}, {"quantity": "a typical barrier, in eV", "methods_and_checks": ["Plane-wave PAW DFT in VASP 6.6.1, at Γ, in periodic amorphous cells with no surface, which a learned potential quenched or annealed and DFT relaxed. The learned potential PET-MAD searched the bonds, and r²SCAN+rVV10 repeated a few. The other methods are single points at its structures. A molecule H–Y splits across a bond M–X, to give M–Y and X–H. It reacts, with no second one to help it, and energies have no zero-point term. A top is a path's highest saddle, and its barrier counts from the lowest minimum found before it, inside the film. A lowest value is among the few bonds that DFT repeated, and a typical one is a mean over about three near the potential's median. Energies over the free gas include the strain of making room in a cell of fixed volume, which a surface would spare, and which can outweigh the bonds' own energies in a dense film or for a large molecule. At a metal, Y usually ends among several cations, of which M is only one and needn't be the nearest, so a film's different bonds can give much the same products. In a silicate X may have no second Si, so that the reaction there cuts no bridge between two Si. These reactions missed our thin check against measurements: the lowest energies of reaction were about 1.1 eV (530%) too low, the measured ones lay between our lowest and typical ones, and one of three orders was wrong. In small molecules all four functionals put such tops about 0.2 eV (15%) under CCSD(T)'s, so their agreement doesn't bound the error. A typical value is also unsure by about 0.2 eV (11 to 27%), from the choice of bonds. In films with a metal, a harder search moved values by up to 0.4 eV (about half their size), and a large molecule's typical ones by far more."], "members": [{"member": "H₂", "note": "It's over 3 bonds. The potential found a path of this reaction's own at only 12 of 24 random bonds. M and X stay bonded at 2 of them. A doubt at one of them: The path's stretches weren't all joined by saddles' own descents, so it may have a further hump. The path's own end is only 0.20 eV under its top, so the way on to the products' lowest form may pass higher.", "r²SCAN+rVV10": 1.99, "r²SCAN": 2.0, "rev-vdW-DF2": 1.85, "PBE0-D3(BJ)": 1.94}, {"member": "NH₃", "note": "It's over 3 bonds. M and X stay bonded at 2 of them. A doubt at one of them: The path's stretches weren't all joined by saddles' own descents, so it may have a further hump.", "r²SCAN+rVV10": 1.59, "r²SCAN": 1.59, "rev-vdW-DF2": 1.53, "PBE0-D3(BJ)": 1.58}, {"member": "H₂O", "note": "It's over 3 bonds. M and X stay bonded at 1 of them. A doubt at one of them: With the gas taken from the path's start, the film relaxes to a form 0.16 eV over its first, so energies over the bare film may be too high by as much, and the barrier off by as much.", "r²SCAN+rVV10": 1.43, "r²SCAN": 1.43, "rev-vdW-DF2": 1.3, "PBE0-D3(BJ)": 1.42}, {"member": "CH₃OH", "note": "It's over 3 bonds. M and X stay bonded at 1 of them. A doubt at one of them: With the gas taken from the path's start, the film relaxes to a form 0.17 eV over its first, so energies over the bare film may be too high by as much, and the barrier off by as much. The path's stretches weren't all joined by saddles' own descents, so it may have a further hump. A doubt at one of them: With the gas taken from the path's start, the film relaxes to a form 0.10 eV over its first, so energies over the bare film may be too high by as much, and the barrier off by as much.", "r²SCAN+rVV10": 0.88, "r²SCAN": 0.89, "rev-vdW-DF2": 0.79, "PBE0-D3(BJ)": 0.88}, {"member": "HF", "note": "Of the 3 typical bonds studied, the molecule splits at another bond first at 2."}, {"member": "HCl", "note": "Of the 3 typical bonds studied, the molecule splits at another bond first at 1 and falls apart with no barrier once it's put there at 2."}], "agreement": {"margin": 0.1, "all methods": {"on_each_member's_sign": {"agree": 4, "disagree": 0}, "on_each_pair's_order": {"agree": 6, "disagree": 0}}, "r²SCAN against r²SCAN+rVV10": {"on_each_member's_sign": {"agree": 4, "disagree": 0}, "on_each_pair's_order": {"agree": 6, "disagree": 0}, "mean_difference": 0.005, "mean_absolute_difference_as_percent_of_the_mean_size": 0.3, "mean_absolute_difference_in_changes_between_members_as_percent_of_their_mean_size": 1.1}, "rev-vdW-DF2 against r²SCAN+rVV10": {"on_each_member's_sign": {"agree": 4, "disagree": 0}, "on_each_pair's_order": {"agree": 6, "disagree": 0}, "mean_difference": -0.105, "mean_absolute_difference_as_percent_of_the_mean_size": 7.1, "mean_absolute_difference_in_changes_between_members_as_percent_of_their_mean_size": 8.0}, "PBE0-D3(BJ) against r²SCAN+rVV10": {"on_each_member's_sign": {"agree": 4, "disagree": 0}, "on_each_pair's_order": {"agree": 6, "disagree": 0}, "mean_difference": -0.0175, "mean_absolute_difference_as_percent_of_the_mean_size": 1.2, "mean_absolute_difference_in_changes_between_members_as_percent_of_their_mean_size": 4.3}}}, {"quantity": "a typical energy of reaction, in eV", "methods_and_checks": ["Plane-wave PAW DFT in VASP 6.6.1, at Γ, in periodic amorphous cells with no surface, which a learned potential quenched or annealed and DFT relaxed. The learned potential PET-MAD searched the bonds, and r²SCAN+rVV10 repeated a few. The other methods are single points at its structures. A molecule H–Y splits across a bond M–X, to give M–Y and X–H. It reacts, with no second one to help it, and energies have no zero-point term. A top is a path's highest saddle, and its barrier counts from the lowest minimum found before it, inside the film. A lowest value is among the few bonds that DFT repeated, and a typical one is a mean over about three near the potential's median. Energies over the free gas include the strain of making room in a cell of fixed volume, which a surface would spare, and which can outweigh the bonds' own energies in a dense film or for a large molecule. At a metal, Y usually ends among several cations, of which M is only one and needn't be the nearest, so a film's different bonds can give much the same products. In a silicate X may have no second Si, so that the reaction there cuts no bridge between two Si. These reactions missed our thin check against measurements: the lowest energies of reaction were about 1.1 eV (530%) too low, the measured ones lay between our lowest and typical ones, and one of three orders was wrong. In small molecules all four functionals put such tops about 0.2 eV (15%) under CCSD(T)'s, so their agreement doesn't bound the error. A typical value is also unsure by about 0.2 eV (11 to 27%), from the choice of bonds. In films with a metal, a harder search moved values by up to 0.4 eV (about half their size), and a large molecule's typical ones by far more."], "members": [{"member": "H₂", "note": "It's over 3 bonds. The potential found a path of this reaction's own at only 12 of 24 random bonds. M and X stay bonded at 2 of them.", "r²SCAN+rVV10": 1.14, "r²SCAN": 1.27, "rev-vdW-DF2": 1.17, "PBE0-D3(BJ)": 1.08}, {"member": "NH₃", "note": "It's over 3 bonds. M and X stay bonded at 2 of them.", "r²SCAN+rVV10": 1.28, "r²SCAN": 1.62, "rev-vdW-DF2": 1.25, "PBE0-D3(BJ)": 1.36}, {"member": "H₂O", "note": "It's over 3 bonds. M and X stay bonded at 1 of them. A doubt at one of them: With the gas taken from the path's start, the film relaxes to a form 0.16 eV over its first, so energies over the bare film may be too high by as much, and the barrier off by as much.", "r²SCAN+rVV10": 0.38, "r²SCAN": 0.64, "rev-vdW-DF2": 0.64, "PBE0-D3(BJ)": 0.44}, {"member": "CH₃OH", "note": "It's over 3 bonds. M and X stay bonded at 1 of them. A doubt at one of them: With the gas taken from the path's start, the film relaxes to a form 0.17 eV over its first, so energies over the bare film may be too high by as much, and the barrier off by as much. A doubt at one of them: With the gas taken from the path's start, the film relaxes to a form 0.10 eV over its first, so energies over the bare film may be too high by as much, and the barrier off by as much.", "r²SCAN+rVV10": 1.85, "r²SCAN": 2.4, "rev-vdW-DF2": 2.3, "PBE0-D3(BJ)": 1.97}, {"member": "HF", "note": "It's over 3 bonds. The potential found a path of this reaction's own at only 13 of 24 random bonds. M and X stay bonded at 1 of them.", "r²SCAN+rVV10": -0.32, "r²SCAN": -0.13, "rev-vdW-DF2": 0.04, "PBE0-D3(BJ)": -0.14}, {"member": "HCl", "note": "It's over 3 bonds. The potential found a path of this reaction's own at only 3 of 24 random bonds. M and X stay bonded at 2 of them. A doubt at one of them: With the gas taken from the path's start, the film relaxes to a form 0.56 eV over its first, so energies over the bare film may be too high by as much.", "r²SCAN+rVV10": 1.54, "r²SCAN": 1.93, "rev-vdW-DF2": 1.75, "PBE0-D3(BJ)": 1.56}], "agreement": {"margin": 0.1, "all methods": {"on_each_member's_sign": {"agree": 5, "disagree": 0, "too_close_to_tell": 1}, "on_each_pair's_order": {"agree": 14, "disagree": 0, "too_close_to_tell": 1}}, "r²SCAN against r²SCAN+rVV10": {"on_each_member's_sign": {"agree": 6, "disagree": 0}, "on_each_pair's_order": {"agree": 15, "disagree": 0}, "mean_difference": 0.31, "mean_absolute_difference_as_percent_of_the_mean_size": 28.6, "mean_absolute_difference_in_changes_between_members_as_percent_of_their_mean_size": 19.2}, "rev-vdW-DF2 against r²SCAN+rVV10": {"on_each_member's_sign": {"agree": 5, "disagree": 0, "too_close_to_tell": 1}, "on_each_pair's_order": {"agree": 14, "disagree": 0, "too_close_to_tell": 1}, "mean_difference": 0.213, "mean_absolute_difference_as_percent_of_the_mean_size": 20.6, "mean_absolute_difference_in_changes_between_members_as_percent_of_their_mean_size": 23.8}, "PBE0-D3(BJ) against r²SCAN+rVV10": {"on_each_member's_sign": {"agree": 6, "disagree": 0}, "on_each_pair's_order": {"agree": 15, "disagree": 0}, "mean_difference": 0.0667, "mean_absolute_difference_as_percent_of_the_mean_size": 8.0, "mean_absolute_difference_in_changes_between_members_as_percent_of_their_mean_size": 10.5}}}]}